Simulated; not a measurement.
{"formula": "CaPdSb", "space_group": "P-6m2", "property": "electric field gradients and quadrupole couplings", "method": {"name": "r²SCAN", "program": "our DFT code", "known_error": "In our tests on 74 crystals, 83 quadrupole couplings of various elements lay typically 10% from the measured ones, and within 25% four times in five, though small ones can be far off."}, "notes": ["The gradients are for atoms at rest. Vzz is the tensor's principal value of largest size. A coupling is the size of eQVzz/h, for the isotope's tabulated quadrupole moment Q (Stone, IAEA, INDC(NDS)-0833, 2021).", "Spin–orbit coupling is left out, which can move the gradients at and beside Sb. In our tests it moved some heavy elements' by next to nothing, and Bi's in Bi₂Se₃ by over half.", "The gradient at Pd is what is left of large parts that cancel. In our repeats of gradients over 0.3 × 10²¹ V/m² that passed our other checks, our DFT code's and VASP's sizes differed by over a quarter at 3 of 36 sites of Pd and 12 of 55 of Pt."], "caution": "Some of these results are doubtful; see the notes after them.", "values": {"sites": {"Ca": {"Vzz_1e21_V_per_m2": 0.04}, "Pd": {"Vzz_1e21_V_per_m2": 11.7, "asymmetry": 0.0, "isotope": "105Pd", "quadrupole_coupling_size_MHz": 186, "highest_NQR_line_MHz": 55.9}, "Sb": {"Vzz_1e21_V_per_m2": 16.6, "asymmetry": 0.0, "Vzz_axis": "along c", "isotope": "121Sb", "quadrupole_coupling_size_MHz": 218, "highest_NQR_line_MHz": 65.5}}}, "structure": {"cell": {"a": 4.6, "c": 3.827}, "sites": [["Ca", "1a", 0, 0, 0], ["Pd", "1d", "1/3", "2/3", 0.5], ["Sb", "1f", "2/3", "1/3", 0.5]], "relaxed_in": "r²SCAN", "starting_structure": "a calculated one from the Alexandria database"}, "ground_state": {"method": "r²SCAN", "program": "our DFT code", "energy_above_hull_meV_per_atom": 43, "magnetic_order": "none"}, "notes_on_the_results": {"notes": ["By Löwdin's projections, Sb's p orbital along the axis of Vzz holds 1.19 electrons, and the two across it 1.31 each on average. These counts move charge from anions to cations, so they compare only between sites with like neighbours, and to about 0.03 electron. In our tests an imbalance of under 0.2 electron followed the gradient poorly.", "At Ca and Pd, a coarser mesh of k-points may change the gradient by up to a quarter, or by 0.04 × 10²¹ V/m² where it is small.", "At Ca the asymmetry comes out as 0.00, and 43Ca's coupling and highest NQR line as 0.039 and 0.008 MHz. Only Vzz is given as a value, and it shows only that the gradient is near zero, since in a metal so small a one may be mostly the k-mesh's noise.", "The remaining notes are on the crystal's structure and ground state.", "The crystal lies 43 meV per atom above another structure of this formula, one from the Materials Project in space group Pnma."]}, "run_times": {"this_property": ["Our DFT code, r²SCAN single point with electric field gradients (3 atoms, 16,704 k-points): 6 s on 16 vCPUs (AMD EPYC).", "Our DFT code, r²SCAN single point with electric field gradients (3 atoms, 6,804 k-points): 37 s on 4 vCPUs (Intel Xeon).", "Our DFT code, r²SCAN single point (3 atoms, 4,050 k-points): 29 s on 4 vCPUs (Intel Xeon).", "Together these used 6.0 vCPU-minutes."]}}